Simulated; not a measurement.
{"material": "5 layers of H-MoTe₂, stacked as AbA BcB AbA CaC AbA", "series": ["5 layers of H-MoTe₂: the stacking changes"], "method": "Plane-wave PAW DFT in VASP, with static nuclei and a dipole correction, for a free-standing stack. It's relaxed in r²SCAN+rVV10 at 380 eV and 12×12 k-points, and again in each of rev-vdW-DF2, optB86b-vdW and LDA, on that method's own lattice. The lattice is the lone layer's. HSE06-D3(BJ) gives single points on the r²SCAN+rVV10 structures, at 350 eV and 6×6 k-points. Levels are generalised Kohn–Sham ones, on the mesh and the lines of symmetry, or for HSE06 on its mesh and at the main method's edges and valleys. Spin–orbit coupling is left out unless it's named, and starts with spin were tried in r²SCAN+rVV10. Each layer's type of structure is assumed, and it may never have been made in that form. The stacking is chosen, and keeps its threefold symmetry. It needn't be the lowest. The FFT grids are set by hand, so that compared runs share them, and VASP warns wherever one is under its accurate size.", "definitions": "A stacking's letters are its planes' sites from the bottom, with capitals for the anions and a space between layers. Two layers are parallel if the sites run the same way from the first plane of each to its second. The binding energy is against the layers alone on the same lattice, per area of one interface, and a spacing is between the facing planes of atoms. The potential's step is the electrostatic potential in the vacuum above less that below, and so is positive where the dipole points up. An electron's vacuum level is that much higher below than above. The polarisation is the dipole per area, which is ε₀ times the step. The moved electrons are those that cross the middle of a gap as the layers are put together.", "known_errors": ["Against measurements, r²SCAN+rVV10's mean absolute error, as a share of their mean, is 16% for the steps of BN's and four dichalcogenides' parallel stacks of 2 to 6 layers (chiefly Wang et al., arXiv:2108.07659, and Cao et al., arXiv:2407.20303; 14 values, mostly too low; 18% in changes between like cases, with 13 of 16 the right way; mark met); 0.3% for hexagonal layers' lattice constants, against their bulk crystals' (11 values, mostly too high; 2.2% in changes between like cases, with 53 of 53 the right way; mark met); 1.6% for the distances between layers' middles, against their bulk crystals' (13 values, mostly too high; 3.4% in changes between like cases, with 67 of 67 the right way; mark met). The marks are our own, and were set beforehand.", "r²SCAN+rVV10's steps are 10% off measured ones in bilayers and 20% in thicker stacks, for BN and dichalcogenides. It puts MoS₂'s above those of WS₂, MoSe₂ and WSe₂, where the one study of all four puts it lowest.", "The LDA has no long-range dispersion. Its binding energies in an early sample of bilayers differ from r²SCAN+rVV10's by 34% (144 cases, mostly below, and 50% at worst).", "Band edges and gaps weren't checked against measurements. These methods' gaps, HSE06's included, are usually under a free layer's quasiparticle gap."], "layers": [{"layer": "H-MoTe₂", "structure": "trigonal prismatic (H)", "r²SCAN+rVV10": {"own_lattice_constant_A": 3.536, "strain_percent": 0.0, "size_of_its_own_step_V": 0.0}}], "each_layer_against_the_one_below": ["parallel", "parallel", "parallel", "parallel"], "lattice_constant_A": {"r²SCAN+rVV10": 3.536, "LDA": 3.465}, "spacings_from_the_bottom_A": {"r²SCAN+rVV10": [3.568, 3.56, 3.56, 3.57], "LDA": [3.33, 3.339, 3.344, 3.335]}, "potential's_step_mV": {"r²SCAN+rVV10": 2.1, "LDA": -1.1, "HSE06-D3(BJ)": 2.2}, "methods_agree_on_its_sign": "too small to tell in some", "polarisation_pC_per_m": {"r²SCAN+rVV10": 0.019, "LDA": -0.01, "HSE06-D3(BJ)": 0.019}, "rise_of_the_mean_potential_at_the_atoms_from_each_layer_to_the_next_mV": {"r²SCAN+rVV10": [-41.7, 50.4, 50.9, -55.0], "LDA": [-48.6, 62.7, 65.0, -75.5], "HSE06": [-40.7, 50.8, 51.3, -57.3]}, "electrons_moved_up_across_each_gap_1e12_per_cm2": {"r²SCAN+rVV10": [1.43, -1.57, -1.59, 1.64]}, "gap_eV": {"r²SCAN+rVV10": 0.982, "LDA": 0.742, "HSE06": 1.317}, "valence_and_conduction_edges_against_the_vacuum_above_eV": {"r²SCAN+rVV10": [-4.973, -3.991], "LDA": [-4.972, -4.23], "HSE06": [-5.125, -3.808]}, "their_places": {"r²SCAN+rVV10": ["Γ, with 12%, 48%, 33%, 7% and 1% on the layers from the bottom", "0.60 of the way from Γ to K, with 4%, 11%, 30%, 42% and 14% on the layers from the bottom"], "HSE06": ["Γ, with 11%, 46%, 33%, 8% and 1% on the layers from the bottom", "0.60 of the way from Γ to K, with 4%, 12%, 30%, 41% and 13% on the layers from the bottom"]}, "r²SCAN+rVV10_structure": {"cell_A": [[3.0624, -1.7681, 0.0], [3.0624, 1.7681, 0.0], [0.0, 0.0, 45.0]], "fractional_positions": {"Te": "0.0000 0.0000 0.1417; 0.0000 0.0000 0.2217; 0.3333 0.3333 0.3010; 0.3333 0.3333 0.3809; 0.0000 0.0000 0.4600; 0.0000 0.0000 0.5400; 0.6667 0.6667 0.6191; 0.6667 0.6667 0.6990; 0.0000 0.0000 0.7783; 0.0000 0.0000 0.8583", "Mo": "0.3333 0.3333 0.1817; 0.6667 0.6667 0.3409; 0.3333 0.3333 0.5000; 0.0000 0.0000 0.6590; 0.3333 0.3333 0.8183"}}, "run_times": ["r²SCAN+rVV10 relaxation in VASP, 3 runs (3 atoms): 48 to 163 s each on 8 vCPUs (AMD EPYC, Intel Xeon).", "r²SCAN+rVV10 relaxation in VASP (15 atoms): 777 s on 16 vCPUs (AMD EPYC).", "r²SCAN+rVV10 single point and bands in VASP (15 atoms): 449 s on 32 vCPUs (AMD EPYC).", "rev-vdW-DF2 relaxation in VASP, 2 runs (3 atoms): 57 to 74 s each on 8 vCPUs (AMD EPYC).", "rev-vdW-DF2 relaxation in VASP (15 atoms): 487 s on 16 vCPUs (AMD EPYC).", "rev-vdW-DF2 single point and bands in VASP (15 atoms): 300 s on 16 vCPUs (Intel Xeon).", "rev-vdW-DF2 single point and bands with spin–orbit coupling in VASP (15 atoms): 1,772 s on 32 vCPUs (AMD EPYC).", "optB86b-vdW relaxation in VASP, 2 runs (3 atoms): 52 to 81 s each on 8 vCPUs (AMD EPYC).", "optB86b-vdW relaxation in VASP (15 atoms): 640 s on 16 vCPUs (AMD EPYC).", "optB86b-vdW single point and bands in VASP (15 atoms): 346 s on 16 vCPUs (AMD EPYC).", "LDA relaxation in VASP, 2 runs (3 atoms): 38 to 40 s each on 8 vCPUs (AMD EPYC).", "LDA relaxation in VASP (15 atoms): 382 s on 16 vCPUs (AMD EPYC).", "LDA single point and bands in VASP (15 atoms): 256 s on 16 vCPUs (AMD EPYC).", "r²SCAN+rVV10 single points with spin in VASP (15 atoms): 1,761 s on 16 vCPUs (AMD EPYC).", "r²SCAN+rVV10 single points of the layers, together and alone, in VASP (15 atoms): 547 s on 16 vCPUs (AMD EPYC).", "HSE06-D3(BJ) single point in VASP (15 atoms): 1,547 s on 32 vCPUs (AMD EPYC)."]}